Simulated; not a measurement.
{"formula": "Na2Si2O5", "space_group": "P2_1/c", "property": "orbital make-up of the electronic states", "method": {"name": "r²SCAN, with Löwdin's projections of the states", "program": "our DFT code", "known_error": "In our tests on 61 crystals, our DFT code and VASP agreed within 0.05 eV on a centre and 1 point on a share nine times in ten, but another choice of orbitals often changes a share by 10 to 60% of itself, and typically moves a centre by 0.1 eV, or by 0.3 for an early metal's d and 0.7 for a metal's p."}, "notes": ["Our DFT code projects the states on free atoms' orbitals, made orthogonal by Löwdin's method, and our own script averages over energy, so counts and shares are approximate.", "A shell's centre is the mean energy of the middle 80% of its filled states, over all its element's atoms, and its marks are the means around their 10% and 90% points. Its count includes its share of the bonds, so a formally empty shell has one too.", "What a shell has below the lowest energy that is counted, as in the 2s bands of N, O and F, is left out, so its count can be short.", "Energies are from the valence-band top, and states are counted down to −12 eV. A shell may have gaps between its marks, so its centre is a mean and needn't be a level. Weight in a distant band can pull a mark far out, and the centre too.", "The shares of the highest filled and the lowest empty state are means over any states that are degenerate with them. Those within 0.3 eV can differ, since a flatter band nearby can outweigh that state.", "The remaining notes are on the crystal's structure and ground state.", "The gap in r²SCAN is typically 20 to 30% too narrow, by our tests."], "caution": "Some of these results are doubtful; see the notes after them.", "structure": {"cell": {"a": 8.109, "b": 4.835, "c": 12.255, "beta": 104.01}, "sites": [["Na", "4e", 0.1204, 0.2467, 0.0565], ["Na", "4e", 0.363, 0.7246, 0.5275], ["Si", "4e", 0.0975, 0.7031, 0.2232], ["Si", "4e", 0.4728, 0.6817, 0.8183], ["O", "4e", 0.0485, 0.1252, 0.7326], ["O", "4e", 0.1103, 0.7323, 0.5986], ["O", "4e", 0.2743, 0.7457, 0.8202], ["O", "4e", 0.4055, 0.244, 0.5629], ["O", "4e", 0.4837, 0.1469, 0.2865]], "relaxed_in": "r²SCAN", "starting_structure": "a measured one from the Crystallography Open Database"}, "values": {"filled_shells": {"Si 3p": {"electrons_per_atom": 0.9, "centre_eV": -4.38, "lower_mark_eV": -7.0, "upper_mark_eV": -1.3}, "O 2p": {"electrons_per_atom": 5.2, "centre_eV": -2.4, "lower_mark_eV": -6.3, "upper_mark_eV": -0.4}}, "shares_within_0.3_eV_of_the_valence_band_top_percent": {"O 2p": 97, "Si 3p": 1, "the rest": 2}, "shares_within_0.3_eV_of_the_conduction_band_bottom_percent": {"O 2p": 2, "Si 3p": 1, "the rest": 97}, "shares_of_the_highest_filled_state_percent": {"O 2p": 97, "Si 3p": 1, "the rest": 2}, "shares_of_the_lowest_empty_state_percent": {"the rest": 100}}, "ground_state": {"method": "r²SCAN", "program": "our DFT code", "energy_above_hull_meV_per_atom": 0, "magnetic_order": "none"}, "notes_on_the_results": {"notes": ["The rest of the states lies in shells that aren't named, such as most elements' outer s, or in no orbital, as between the atoms. At the conduction-band bottom it is so large that the named shells are a poor description. Most metals' empty p shells aren't projected on, so their neighbours' counts and shares take in part of that weight."]}, "run_times": {"this_property": ["Our DFT code, r²SCAN single point with density of states (36 atoms, 60 k-points, 420-point k-mesh for the density of states): 65 s on 16 vCPUs (AMD EPYC)."]}}